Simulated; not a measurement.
{"formula": "La(SH)3", "space_group": "P6_3/m", "property": "band gap", "method": {"name": "HSE06, without phonons or spin–orbit coupling, but for the values that name the coupling", "program": "dft", "known_error": "In our tests on 150 semiconductors to which it gave 1 to 4 eV, HSE06 missed the measured gap by 0.3 eV on average, and was up to about 1 eV too narrow in ionic ones."}, "values": {"band_gap_eV": 3.39, "gap_type": "direct", "valence_top_at": "Γ", "conduction_bottom_at": "Γ", "least_direct_gap_eV": 3.39, "band_gap_with_spin_orbit_eV": 3.38}, "structure": {"cell": {"a": 8.043, "c": 4.456}, "sites": [["La", "2c", "1/3", "2/3", 0.25], ["H", "6h", 0.25, 0.1089, 0.25], ["S", "6h", 0.4026, 0.0834, 0.25]], "relaxed_in": "r²SCAN", "starting_structure": "a calculated one, made by putting other elements into a structure from the Materials Project or the Crystallography Open Database and relaxing it with the learned potential PET-OMat"}, "ground_state": {"method": "r²SCAN", "program": "dft", "energy_above_hull_meV_per_atom": 0, "band_gap_eV": 2.76, "magnetic_order": "none"}, "notes_on_the_results": {"notes": ["The gap with spin–orbit coupling is HSE06's, less the 0.01 eV that the coupling takes from the gap in r²SCAN on this structure."]}, "run_times": {"this_property": ["HSE06 single point with band energies (14 atoms, 45 k-points, bands at 4 k-points): 8 s on 16 vCPUs (AMD EPYC).", "r²SCAN+SOC single point with band energies (14 atoms, 45 k-points, with a search for the band edges over many further k-points): 7 s on 16 vCPUs (Intel Xeon).", "Together these used 4.0 vCPU-minutes.", "Of these, the runs added for a study of the band edges with spin–orbit coupling (methods run: r²SCAN+SOC) used 1.9 vCPU-minutes.", "A calculation may also rest on runs that weren't added for it."]}}